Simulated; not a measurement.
{"formula": "Sr3In4Al2", "space_group": "C2/m", "property": "relaxed structure and formation energy", "method": {"name": "r²SCAN", "program": "dft", "known_error": "On alloys and other crystals with few anions or none in our tests, it missed measured formation enthalpies by 0.05 eV per atom and volumes by 1.5% on average. Its competing phases and elements may have used any of our builds. Put on one zero, their energies agreed within 0.13 meV per atom in nine of ten, but about one magnetic run in fifty ended in another state."}, "notes": ["A learned potential took the relaxation's first steps, and DFT finished it. No distortion of lower symmetry was looked for, except any that an order of spins or orbitals brings, so the crystal may be unstable against one.", "The hull is built from a list of measured and predicted phases of these elements, in the same method. Most of those were relaxed by a learned potential and then loosely by DFT, which in a few left the potential's cell as it was.", "The states at the Fermi level are averaged over about 0.1 eV.", "A label such as Sr1 counts that element's sites, in the structure's order.", "The formation energy is relative to fcc Sr (ferromagnetic in r²SCAN, unlike the real metal; the moments lower that metal by about 8 meV per Sr atom), tetragonal In and fcc Al."], "caution": "Some of these results are doubtful; see the notes after them.", "structure": {"cell": {"a": 11.857, "b": 4.881, "c": 9.475, "beta": 106.84}, "sites": [["Sr", "2a", 0, 0, 0], ["Sr", "4i", 0.3651, 0, 0.317], ["In", "4i", 0.1007, 0, 0.4265], ["In", "4i", 0.2817, 0, 0.9395], ["Al", "4i", 0.3337, 0, 0.6736]], "relaxed_in": "r²SCAN", "before_relaxation": {"source": "a calculated one from the Alexandria database", "space_group": "C2/m", "cell": {"a": 11.861, "b": 4.934, "c": 9.507, "beta": 107.95}, "sites": [["Sr", "2a", 0, 0, 0], ["Sr", "4i", 0.3633, 0, 0.3183], ["In", "4i", 0.0986, 0, 0.4229], ["In", "4i", 0.2809, 0, 0.938], ["Al", "4i", 0.3362, 0, 0.6748]]}}, "values": {"formation_energy_eV_per_atom": -0.471, "energy_above_hull_meV_per_atom": 43, "cohesive_energy_eV_per_atom": 2.93, "band_gap_eV": 0.0, "states_at_fermi_level_per_eV_per_atom": 0.34, "unenhanced_sommerfeld_coefficient_mJ_per_K2_per_mol_of_atoms": 0.79, "density_g_per_cm3": 4.91, "volume_Å3_per_atom": 29.16, "magnetic_order": "none", "dimensions_of_bonding": 3, "is_polar": false, "nearest_neighbours_Å": {"In–Al": 2.76, "Sr–In": 3.38}, "neighbours": {"Sr1": "8 In (4 at 3.48, 2 at 3.55 and 2 at 3.87 Å) and 4 Al at 3.98 Å", "Sr2": "8 In at 3.38 to 3.63 Å, 4 Al (2 at 3.41, 1 at 3.50 and 1 at 3.55 Å) and 1 Sr at 3.98 Å", "In1": "3 Al (2 at 2.81 and 1 at 3.06 Å), 1 In at 3.09 Å and 6 Sr at 3.38 to 3.87 Å", "In2": "1 Al at 2.76 Å, 2 In at 2.89 Å and 6 Sr at 3.42 to 3.55 Å", "Al": "4 In (1 at 2.76, 2 at 2.81 and 1 at 3.06 Å) and 6 Sr (4 at 3.41 to 3.55 and 2 at 3.98 Å)"}, "lowest_mixture_of_other_formulas": [{"formula": "SrIn2", "space_group": "P6_3/mmc", "share_of_atoms": 0.667, "formation_energy_eV_per_atom": -0.621, "structure_is_from": "the Materials Project"}, {"formula": "SrAl2", "space_group": "Imma", "share_of_atoms": 0.333, "formation_energy_eV_per_atom": -0.3, "structure_is_from": "the Materials Project"}], "energy_above_that_mixture_meV_per_atom": 43}, "notes_on_the_results": {"notes": ["Another structure of this formula, one from the Materials Project in space group Cm, lies 23 meV per atom below the crystal. That structure has a formation energy of −0.494 eV per atom and 28.2 Å³ per atom, and is listed with 18 atoms in its primitive cell. On its own mesh of k-points, that structure's gap is zero in r²SCAN.", "No moments survive from a start with parallel spins."]}, "run_times": {"relaxation_and_ground_state": ["The learned potential PET-MAD, first guess at the structure, which DFT may not use (9 atoms): 16 s on 4 vCPUs (AMD EPYC).", "r²SCAN single point, 3 runs (9 atoms): from 10 s (120 k-points, light settings) to 18 s (120 k-points, spin-polarised, light settings) on 4 vCPUs, summing to 40 s.", "r²SCAN single point (9 atoms, 400 k-points): 11 s on 16 vCPUs (Intel Xeon).", "r²SCAN relaxation (9 atoms, 180 k-points, 5 steps): 12 s on 16 vCPUs (AMD EPYC).", "r²SCAN single point with band energies (9 atoms, 192 k-points, bands at 252 k-points): 9 s on 16 vCPUs (AMD EPYC).", "Together these used 12 vCPU-minutes."]}}